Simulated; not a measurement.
{"formula": "Mg2ZnCrN4", "space_group": "I-42m", "property": "electronic permittivity and Born charges", "method": {"name": "HSE06 perturbation theory, with the ions held, on the structure from r²SCAN", "program": "dft", "known_error": "In our tests of HSE06 on 19 crystals without moments, the electronic permittivity was typically 2% from the measured one, and at worst 35% too low."}, "notes": ["The indices and the reflectance, at normal incidence, hold well below the gap and above the vibrations, and the polarisability is by Clausius and Mossotti's relation. A single permittivity is a mean over directions, and the single index and the reflectance follow from the mean electronic permittivity. The principal indices are listed lowest first, and the birefringence is their spread.", "Tensors have x along a and y in the plane of a and b, and a Born tensor is that of the atom at its site's listed position, with a row for each direction of the field.", "The structure's stability wasn't tested in HSE06."], "caution": "Some of these results are doubtful; see the notes after them.", "structure": {"cell": {"a": 4.562, "c": 9.011}, "sites": [["Mg", "4d", 0, 0.5, 0.25], ["Zn", "2a", 0, 0, 0], ["Cr", "2b", 0, 0, 0.5], ["N", "8i", 0.221, 0.221, 0.3895]], "relaxed_in": "r²SCAN", "starting_structure": "a calculated one from the Alexandria database"}, "values": {"electronic_permittivity": 5.87, "refractive_index": 2.42, "principal_refractive_indices": [2.248, 2.505, 2.505], "birefringence": 0.258, "reflectance_below_the_gap": 0.173, "electronic_polarisability_Å3_per_formula_unit": 13.8, "electronic_permittivity_tensor": [[6.28, 0, 0], [0, 6.28, 0], [0, 0, 5.05]], "born_charges_e": [{"site": "Mg", "mean": 2.21, "tensor": [[1.88, 0.65, 0], [-0.65, 1.88, 0], [0, 0, 2.86]]}, {"site": "Zn", "mean": 2.37, "tensor": [[3.2, 0, 0], [0, 3.2, 0], [0, 0, 0.71]]}, {"site": "Cr", "mean": 3.59, "tensor": [[3.97, 0, 0], [0, 3.97, 0], [0, 0, 2.84]]}, {"site": "N", "mean": -2.59, "tensor": [[-2.73, -1.32, 1.3], [-1.32, -2.73, 1.3], [0.88, 0.88, -2.32]]}]}, "ground_state": {"method": "r²SCAN", "program": "dft", "energy_above_hull_meV_per_atom": 37, "magnetic_order": "none"}, "notes_on_the_results": {"notes": ["Where the gap without exact exchange is narrow or closed, as it is here, HSE06's electronic permittivity can be far off.", "The remaining notes are on the crystal's structure and ground state.", "At its size, the gap in r²SCAN is typically 20 to 40% too narrow, by our tests, and can be under half the real one."]}, "run_times": {"this_property": ["HSE06 single point (8 atoms, 75 k-points): 7 s on 16 vCPUs (AMD EPYC).", "HSE06 DFPT permittivity and Born charges with their ground state (8 atoms, 75 k-points, further k-points of its own for the field's response): 57 s on 16 vCPUs (Intel Xeon).", "Together these used 17 vCPU-minutes."]}}